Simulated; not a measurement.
{"formula": "BaSrVF6", "space_group": "P-31c", "property": "effective masses", "method": {"name": "r²SCAN+U without spin–orbit coupling or phonons, as the bare bands' conductivity masses, averaged over each edge's carriers at 300 K", "program": "The DFT code and BoltzTraP2 26.3.1"}, "notes": ["A carrier's mass is the harmonic mean over directions.", "The distance to the next band is the least at one k-point, among the states within 0.1 eV of the edge.", "A density-of-states mass is that of one band with both spins which would hold as many carriers.", "The moments are held in their order, which a real crystal may have lost at 300 K. Another order, even of nearly the same energy, can halve or double a heavy mass.", "Values are capped at 50 mₑ. A heavier mass is only rough, and the interpolation's noise can make it far too light.", "These masses can depend strongly on the U, and with the same U two codes differed by a quarter in one of our tests. Real carriers in such a crystal may hop as small polarons, which are left out.", "The remaining notes are on the crystal's structure and ground state.", "In our tests on five chlorides and bromides, the gap in r²SCAN with a U was up to 1.5 eV too narrow. We have tested no fluoride, whose gap may be several eV too narrow.", "r²SCAN+U can choose the wrong magnetic order, or give one to a crystal that really has none."], "caution": "Some of these results are doubtful; see the notes after them.", "values": {"electron_mass_mₑ": 0.56, "electron_masses_by_direction_mₑ": {"in the ab plane": 0.57, "along c": 0.54}, "electron_density_of_states_mass_mₑ": 0.35, "effective_density_of_conduction_states_at_300_K_per_cm3": 5.2e+18, "conduction_bottom_at": "Γ", "distance_to_the_next_conduction_band_of_its_spin_eV": 1.24, "distance_to_the_conduction_bottom_of_the_other_spin_eV": 0.17, "hole_mass_mₑ": "over 50", "hole_masses_by_direction_mₑ": {"in the ab plane": "over 50", "along c": "over 50"}, "hole_density_of_states_mass_mₑ": 37, "effective_density_of_valence_states_at_300_K_per_cm3": 5.6e+21, "valence_top_at": "M", "distance_to_the_next_valence_band_of_its_spin_eV": 0.0, "distance_to_the_valence_top_of_the_other_spin_eV": "over 3"}, "structure": {"cell": {"a": 5.943, "c": 10.785}, "sites": [["Ba", "2b", 0, 0, 0], ["Sr", "2c", "1/3", "2/3", 0.25], ["V", "2d", "2/3", "1/3", 0.25], ["F", "12i", 0.0394, 0.3748, 0.6416]], "relaxed_in": "r²SCAN+U (U = 1 eV on V)", "starting_structure": "a calculated one from the Alexandria database"}, "ground_state": {"method": "r²SCAN+U", "program": "dft", "energy_above_hull_meV_per_atom": 101, "magnetic_order": "ferromagnetic", "kind_of_order_is_decided_in_this_method": false}, "notes_on_the_results": {"notes": ["The valence band comes within 0.02 eV of its top at Γ too.", "Holes, whose edge lies at M: 520 mₑ in the ab plane and 410 along c, with a harmonic mean of 470. Their band comes within 0.02 eV of that edge at Γ, where the gap counts as direct. Their density-of-states mass, that of one band with both spins which would hold as many carriers as all their valleys do, is 36.7 mₑ. At the edge's own wavevector, the next band of its spin lies 0.02 eV lower. Among the states within 0.1 eV of the edge, that vertical distance falls to zero. The other spin's edge lies about 5.08 eV lower.", "The remaining notes are on the crystal's structure and ground state.", "The magnetic order is undecided, since the lowest states are too close to rank with confidence.", "The gap depends on the order: in r²SCAN+U and on the same k-points, another state, with opposed spins and no net moment, has a gap that is 0.09 eV wider."], "on_the_method": {"known_error": "We have no test on magnets or on bands as narrow as its holes', whose masses depend strongly on the functional and the U, and whose real carriers often hop as small polarons."}}, "run_times": {"this_property": ["r²SCAN+U single point with band energies, 5 runs (18 atoms, 150 k-points, spin-polarised): from 21 s (bands at 28 k-points) to 67 s (bands at 320 k-points) on 16 vCPUs (AMD EPYC), summing to 3.1 min.", "BoltzTraP2, band interpolation and Boltzmann transport (18 atoms, 8 bands, 107 irreducible k-points): 6 s on 4 vCPUs (Intel Xeon).", "Together these used 50 vCPU-minutes."]}}